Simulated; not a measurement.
{"formula": "Mg3Nb6O11", "space_group": "P-3m1", "property": "surface energy and band edges", "of": {"face": "(1 0 -1 0)", "terminations": ["2 O, with MgO at 0.87 Å beneath it as cut", "MgO, with NbO at 0.12 Å beneath it as cut"]}, "method": {"name": "r²SCAN on a slab", "program": "dft"}, "notes": ["The cut breaks 13.3 Nb–O (2.14 to 2.22 Å) and 4.4 Mg–O (2.00 Å) bonds per nm², for the two new faces together.", "The slab's two sides differ, so its energy and stress are their means, and any pair of numbers is in the order of the terminations.", "The slab is bare and stoichiometric. A learned potential (PET-OMat) chose its cut."], "caution": "Some of these results are doubtful; see the notes after them.", "structure": {"cell": {"a": 6.049, "c": 7.467}, "sites": [["Mg", "1a", 0, 0, 0], ["Mg", "2d", "1/3", "2/3", 0.0764], ["Nb", "6i", 0.1544, 0.8456, 0.653], ["O", "2d", "1/3", "2/3", 0.8124], ["O", "3f", 0.5, 0, 0.5], ["O", "6i", 0.1559, 0.8441, 0.1733]], "relaxed_in": "r²SCAN", "starting_structure": "a measured one from the Crystallography Open Database", "slab": {"atoms": 60, "thickness_A": 15.7, "surface_cell": {"a": 6.05, "b": 7.47, "gamma": 90.0}}}, "values": {"mean_surface_energy_J_per_m2": null, "ionisation_energy_eV": null, "electron_affinity_eV": null}, "ground_state": {"method": "r²SCAN", "program": "dft", "energy_above_hull_meV_per_atom": 0, "magnetic_order": "none"}, "notes_on_the_results": {"notes": ["As cut, the slab seems to have an electric field inside, from a polar cut or from charge that passes between its sides, and it wasn't relaxed. Another termination of this face needn't have one. Such a field tilts a slab's levels, and makes its energy depend on its thickness. So its figures are unreliable, and none is given as a value.", "The remaining notes are on the crystal's structure and ground state.", "At its size, the gap in r²SCAN is typically 20 to 40% too narrow, by our tests, and can be under half the real one."], "on_the_method": {"known_error": "None applies, since it gives no value."}}, "run_times": {"this_property": ["The learned potential PET-OMat, first guess at the structure, which DFT may not use (20 atoms): 9 s on 4 vCPUs (Intel Xeon).", "The learned potential PET-OMat, screening and relaxations of candidate slabs, 3 runs (at most 128 atoms): from 79 s (1 face) to 8.1 min (13 faces) on 16 vCPUs, summing to 12 min.", "r²SCAN single point, 25 runs: from 17 s (20 atoms, 9×9×9 k-mesh) to 28 min (120 atoms, 30 k-points, cell with vacuum) on 16 vCPUs, summing to 2.1 h.", "r²SCAN single point, 5 runs: from 11 s (20 atoms, 5×5×5 k-mesh) to 53 s (40 atoms, 9 k-points, cell with vacuum) on 4 vCPUs (AMD EPYC), summing to 2.6 min.", "r²SCAN single point, 2 runs (200 atoms, 30 k-points, cell with vacuum): 98 min to 1.9 h each on 32 vCPUs (AMD EPYC).", "r²SCAN relaxation in a fixed cell, 14 runs (cell with vacuum): from 81 s (40 atoms, 16 k-points, 6 steps) to 4.8 h (200 atoms, 12 k-points, 7 steps) on 16 vCPUs, summing to 8.2 h.", "HSE06 single point with band energies (20 atoms, 100 k-points, bands at 2 k-points): 99 s on 16 vCPUs (AMD EPYC).", "r²SCAN single point with band energies (20 atoms, 100 k-points, bands at 1 k-point): 12 s on 4 vCPUs (AMD EPYC).", "r²SCAN single point with band energies (60 atoms, 20 k-points, bands at 16 k-points, cell with vacuum): 2.4 min on 16 vCPUs (AMD EPYC).", "HSE06 single point, 3 runs (cell with vacuum): from 7.1 min (40 atoms, 16 k-points) to 7.1 h (60 atoms, 16 k-points) on 16 vCPUs (AMD EPYC), summing to 7.4 h.", "HSE06 single point, 2 runs (cell with vacuum): 29 min (80 atoms, 8 k-points) and 55 min (120 atoms, 6 k-points) on 32 vCPUs (AMD EPYC).", "Together these used 445 vCPU-hours.", "These runs were for 6 cuts of its faces together."]}}